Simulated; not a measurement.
{"formula": "Sr2PbSnSe4", "space_group": "P2/m", "property": "effective masses", "method": {"name": "r²SCAN+rVV10 without spin–orbit coupling or phonons, as the bare bands' conductivity masses, averaged over each edge's carriers at 300 K", "program": "The DFT code and BoltzTraP2 26.3.1", "known_error": "Without spin–orbit coupling, masses in compounds of Tl, Pb, Bi, Po or At can be far off, and in our tests on two lead chalcogenides were about four times the measured ones or more."}, "notes": ["A carrier's mass is the harmonic mean over directions.", "The distance to the next band is the least at one k-point, among the states within 0.1 eV of the edge.", "Spin–orbit coupling on its heavy atoms can change the masses markedly.", "Coordinates of k are in the reciprocal axes of the conventional cell.", "The remaining notes are on the crystal's structure and ground state.", "Without spin–orbit coupling, the gap in r²SCAN+rVV10 of a compound of Pb, Bi or Po can be far wider than the real one, as it is in PbTe and Bi₂Te₃.", "With spin–orbit coupling a gap in r²SCAN+rVV10 is usually too narrow, so it needn't be nearer the real one than the gap without."], "values": {"electron_mass_mₑ": 0.26, "electron_masses_by_direction_mₑ": {"along b": 0.2, "along a": 0.2, "normal to the ab plane": 0.72}, "electron_density_of_states_mass_mₑ": 0.29, "effective_density_of_conduction_states_at_300_K_per_cm3": 3.8e+18, "conduction_bottom_at": "zone-boundary point k = (0, 0, 0.5)", "distance_to_the_next_conduction_band_eV": 0.83, "hole_mass_mₑ": 0.43, "hole_masses_by_direction_mₑ": {"at 3° from the normal to the ab plane": 0.36, "at 3° from a": 0.47, "along b": 0.49}, "hole_density_of_states_mass_mₑ": 0.4, "effective_density_of_valence_states_at_300_K_per_cm3": 6.2e+18, "valence_top_at": "zone-boundary point k = (0, 0, 0.5)", "distance_to_the_next_valence_band_eV": 0.62}, "structure": {"cell": {"a": 7.553, "b": 4.362, "c": 7.586, "beta": 109.39}, "sites": [["Sr", "1a", 0, 0, 0], ["Sr", "1e", 0.5, 0.5, 0], ["Pb", "1f", 0, 0.5, 0.5], ["Sn", "1g", 0.5, 0, 0.5], ["Se", "2m", 0.2522, 0, 0.7483], ["Se", "2n", 0.2539, 0.5, 0.2535]], "relaxed_in": "r²SCAN+rVV10", "starting_structure": "a calculated one from the Alexandria database"}, "ground_state": {"method": "r²SCAN+rVV10", "program": "dft", "energy_above_hull_meV_per_atom": 50, "magnetic_order": "none"}, "run_times": {"this_property": ["r²SCAN+rVV10 single point with band energies, 5 runs (8 atoms, 48 k-points): from 8 s to 15 s (both of those: bands at 320 k-points) on 16 vCPUs, summing to 60 s.", "r²SCAN+rVV10 single point with band energies (8 atoms, 48 k-points, bands at 26 k-points): 19 s on 4 vCPUs (Intel Xeon).", "BoltzTraP2, band interpolation and Boltzmann transport (8 atoms, 2 bands, 596 irreducible k-points): 23 s on 4 vCPUs (AMD EPYC).", "Together these used 19 vCPU-minutes."]}}